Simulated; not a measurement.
{"formula": "CsCr5S8", "space_group": "C2/m", "property": "relaxed structure and formation energy", "method": {"name": "r²SCAN", "program": "dft", "known_error": "On compounds other than oxides and halides in our tests, it missed measured formation enthalpies by 0.06 eV per atom and volumes by 1.6% on average. Its competing phases and elements may have used any of our builds. Put on one zero, their energies agreed within 0.13 meV per atom in nine of ten, but about one magnetic run in fifty ended in another state."}, "notes": ["A learned potential took the relaxation's first steps, and DFT finished it. No distortion of lower symmetry was looked for, except any that an order of spins or orbitals brings, so the crystal may be unstable against one.", "The hull is built from a list of measured and predicted phases of these elements, in the same method. Most of those were relaxed by a learned potential and then loosely by DFT, which in a few left the potential's cell as it was.", "In our tests the cohesive energies of 22 transition metals missed by 0.4 eV per atom on average, and a compound carries its elements' errors in proportion.", "A label such as Cr1 counts that element's sites, in the structure's order.", "The formation energy is relative to bcc Cs, antiferromagnetic bcc Cr and orthorhombic S₈.", "Its gap is called direct or indirect in the zone of the magnetic cell, which is twice as large as the crystal's primitive cell and folds its bands.", "r²SCAN can choose the wrong magnetic order, or give one to a crystal that really has none."], "caution": "Some of these results are doubtful; see the notes after them.", "structure": {"cell": {"a": 18.07, "b": 3.516, "c": 8.819, "beta": 105.23}, "sites": [["Cs", "2a", 0, 0, 0], ["Cr", "2d", 0, 0.5, 0.5], ["Cr", "4i", 0.1617, 0, 0.4847], ["Cr", "4i", 0.2055, 0, 0.833], ["S", "4i", 0.0762, 0, 0.6494], ["S", "4i", 0.2597, 0, 0.3403], ["S", "4i", 0.3269, 0, 0.0164], ["S", "4i", 0.4106, 0, 0.6599]], "relaxed_in": "r²SCAN", "before_relaxation": {"source": "a measured one from the Crystallography Open Database", "space_group": "C2/m", "cell": {"a": 17.915, "b": 3.464, "c": 8.732, "beta": 104.62}, "sites": [["Cs", "2a", 0, 0, 0], ["Cr", "2d", 0, 0.5, 0.5], ["Cr", "4i", 0.1592, 0, 0.4839], ["Cr", "4i", 0.2053, 0, 0.8356], ["S", "4i", 0.0749, 0, 0.6559], ["S", "4i", 0.2594, 0, 0.3409], ["S", "4i", 0.3288, 0, 0.0111], ["S", "4i", 0.4115, 0, 0.666]]}}, "values": {"formation_energy_eV_per_atom": -1.154, "energy_above_hull_meV_per_atom": 0, "cohesive_energy_eV_per_atom": 4.14, "band_gap_eV": 1.27, "gap_is_direct": true, "least_direct_gap_eV": 1.27, "density_g_per_cm3": 3.99, "volume_Å3_per_atom": 19.31, "magnetic_order": "antiferromagnetic", "kind_of_order_is_decided_in_this_method": true, "net_moment_μB_per_formula_unit": 0.0, "dimensions_of_bonding": 3, "is_polar": false, "nearest_neighbours_Å": {"Cr–S": 2.36, "Cs–S": 3.49}, "neighbours": {"Cs": "10 S (4 at 3.49, 4 at 3.62 and 2 at 3.70 Å) and 2 Cs at 3.52 Å", "Cr1": "6 S (4 at 2.40 and 2 at 2.41 Å) [CrS₆ octahedron, angles 86 to 94°]", "Cr2 and Cr3": "6 S at 2.36 to 2.52 Å and 1 Cr at 2.96 Å [CrS₆ octahedron, angles 86 to 97°]", "S1": "4 Cr (1 at 2.38, 2 at 2.40 and 1 at 2.47 Å) and 1 Cs at 3.70 Å", "S2": "5 Cr (1 at 2.44 and 4 at 2.52 Å)", "S3 and S4": "3 Cr at 2.36 to 2.41 Å and 2 Cs at 3.49 to 3.62 Å"}, "lowest_mixture_of_other_formulas": [{"formula": "CsCr3S5", "space_group": "C2/m", "share_of_atoms": 0.643, "formation_energy_eV_per_atom": -1.176, "structure_is_by_analogy": true}, {"formula": "Cr2S3", "space_group": "R-3", "share_of_atoms": 0.357, "formation_energy_eV_per_atom": -1.044, "structure_is_from": "the Materials Project"}], "energy_above_that_mixture_meV_per_atom": -26}, "measured": ["Measured at an unlisted temperature: a = 17.915 Å, b = 3.464 Å, c = 8.732 Å and β = 104.62° (Huster, Zeitschrift für anorganische und allgemeine Chemie 447, 89, 1978; COD 1537443). The relaxed volume is 3.1% larger. In the measured cell, the relaxed fractional coordinates put every atom within 0.07 Å of its measured place.", "Measured: volume 18.73 Å³/atom (diffraction)."], "notes_on_the_results": {"notes": ["Through its 6 S, Cr1 shares edges with 6 Cr, and corners with 4 Cr (Cr–S–Cr 132°). Through its 6 S, Cr2 shares a face with 1 Cr, edges with 6 Cr, and corners with 4 Cr (Cr–S–Cr 130 to 132°). Through its 6 S, Cr3 shares a face with 1 Cr, edges with 4 Cr, and corners with 6 Cr (Cr–S–Cr 130 to 132°). That count leaves out Cs.", "Learned potentials relaxed some other structures of this formula and put them higher, and DFT didn't calculate them, so one may still be lower.", "The relaxed crystal is itself among the listed phases, one from the Materials Project, and the Materials Project or the COD lists a sample in its space group.", "Without a U, the gap in r²SCAN of a compound with moments on an open d shell can be several times too narrow."]}, "run_times": {"relaxation_and_ground_state": ["r²SCAN single point, 14 runs (14 atoms): from 9 s (40 k-points, light settings) to 18 s (60 k-points, spin-polarised) on 4 vCPUs (AMD EPYC), summing to 3.2 min.", "r²SCAN single point, 24 runs (spin-polarised): from 5 s (28 atoms, 20 k-points, light settings) to 19 s (28 atoms, 96 k-points) on 16 vCPUs (AMD EPYC), summing to 4.2 min.", "r²SCAN relaxation, 4 runs (spin-polarised): from 9 s (14 atoms, 80 k-points, 2 steps) to 27 s (28 atoms, 40 k-points, 5 steps) on 16 vCPUs (AMD EPYC), summing to 61 s.", "r²SCAN single point with band energies, 2 runs (28 atoms, 96 k-points, spin-polarised): 26 s (bands at 18 k-points) and 31 s (bands at 34 k-points) on 16 vCPUs (AMD EPYC).", "Together these used 1.8 vCPU-hours."]}}